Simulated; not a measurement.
{"formula": "NiAuF6", "space_group": "R-3", "property": "a calculation that gave no result", "of": {"calculation": "the phonons' Boltzmann equation", "settings": {"functional": "r2SCAN+U", "temperature": 300, "grain": 100}}, "method": {"name": "the phonons' Boltzmann equation, for the crystal as relaxed in r²SCAN+U (U = 2.4 eV on Ni)", "program": "dft"}, "notes": ["The remaining notes are on the crystal's structure and ground state.", "r²SCAN+U can choose the wrong magnetic order, or give one to a crystal that really has none."], "caution": "Some of these results are doubtful; see the notes after them.", "structure": {"cell": {"a": 4.987, "c": 13.967}, "sites": [["Ni", "3a", 0, 0, 0], ["Au", "3b", 0, 0, 0.5], ["F", "18f", 0.0029, 0.3497, 0.7488]], "relaxed_in": "r²SCAN+U (U = 2.4 eV on Ni)", "starting_structure": "a calculated one, made by putting other elements into a structure from the Materials Project or the Crystallography Open Database and relaxing it with the learned potential PET-OMat"}, "ground_state": {"method": "r²SCAN+U", "program": "dft", "energy_above_hull_meV_per_atom": 48, "magnetic_order": "ferrimagnetic"}, "notes_on_the_results": {"notes": ["The conductivity isn't settled, since the fitted force constants miss the cubic forces by 35.9%, where the limit is 25%. That is a failure of the fit, which in a magnet or a metal can come of the electrons changing their state as the atoms move.", "The remaining notes are on the crystal's structure and ground state.", "A distortion to a lower symmetry strains the crystal by up to 2.9% and shifts atoms by up to 0.08 Å, which is averaged out in the structure that is given.", "The crystal has moments on Au, which has no U, and in our tests on such compounds the gap in r²SCAN+U was typically a third of HSE06's."]}, "run_times": {"this_calculation": ["Drawing of randomly displaced supercells: 2 s on 4 vCPUs (AMD EPYC).", "r²SCAN+U single point, 158 runs (spin-polarised): from 11 s (24 atoms, 24 k-points) to 83 s (40 atoms, 50 k-points) on 16 vCPUs (AMD EPYC), summing to 54 min.", "r²SCAN+U single point, 16 runs (24 atoms, 18 k-points, spin-polarised): 35 to 51 s each on 4 vCPUs (AMD EPYC), summing to 11 min.", "PBEsol+U single point, 4 runs (8 atoms, spin-polarised): from 7 s (48 k-points, light settings) to 14 s (100 k-points) on 4 vCPUs (AMD EPYC), summing to 43 s.", "PBEsol+U single point (8 atoms, 384 k-points, spin-polarised): 10 s on 16 vCPUs (AMD EPYC).", "PBEsol+U search for the lowest filling of the orbitals, 2 runs (8 atoms, 3×3×3 k-mesh, spin-polarised, light settings): 6 to 7 s each on 4 vCPUs (AMD EPYC).", "PBEsol+U relaxation, 2 runs (8 atoms, spin-polarised): 12 s (432 k-points, 2 steps) and 23 s (210 k-points, 10 steps) on 16 vCPUs (AMD EPYC).", "PBEsol+U single point with band energies, 2 runs (8 atoms, 432 k-points, spin-polarised): 11 s (bands at 44 k-points) and 19 s (bands at 657 k-points) on 16 vCPUs (AMD EPYC).", "PBEsol+U DFPT permittivity and Born charges with their ground state (8 atoms, 240 k-points, further k-points of its own for the field's response, spin-polarised): 66 s on 16 vCPUs (AMD EPYC).", "phono3py, harmonic phonons, after a fit of force constants to given forces (8 atoms, 1,089 q-points): 25 s on 16 vCPUs (AMD EPYC).", "Together these used 16 vCPU-hours."]}}